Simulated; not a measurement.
{"formula": "Sr2La3CoFe4O15", "space_group": "R3m", "property": "magnetic ground state among collinear orders", "method": {"name": "r²SCAN+U (U = 2.3 eV on Co and 2.5 eV on Fe)", "program": "dft", "known_error": "On oxides and halides with a U in our tests, it told rightly whether a magnet has a net moment or is an antiferromagnet in 158 of 184, missed measured ordered moments by 0.3 μB on average, and gave an order to 10 of 11 that really have none. Its competing phases and elements may have used one too. Put on one zero, their energies agreed within 0.13 meV per atom in nine of ten, but about one magnetic run in fifty ended in another state."}, "notes": ["The moments are spins alone, and a site's is that within a sphere whose radius is about 0.4 of its atom's shortest bond.", "A label such as Fe1 counts that element's sites, in the structure's order."], "caution": "Some of these results are doubtful; see the notes after them.", "values": {"magnetic_order": "antiferromagnetic", "kind_of_order_is_decided_in_this_method": false, "net_moment_μB_per_formula_unit": 0.0, "site_moments_μB": {"Co": [0.32, -0.32], "Fe1": [3.66, -3.66], "Fe2": [3.31, -3.31], "Fe3": [3.85, -3.85], "Fe4": [3.71, -3.71], "O1": [0.07, -0.07], "O3": [0.06, -0.06], "O4": [0.04, -0.04], "O5": [0.1, -0.1]}, "list_of_orders": [{"order": "parallel spins", "energy_meV_per_magnetic_atom": 0}, {"order": "spins opposed in none of the Fe2–Fe4 pairs at 3.88 Å, none of the Fe1–Fe3 pairs at 3.90 Å and all of the Fe3–Fe4 pairs at 5.38 Å (no moment on Co)", "energy_meV_per_magnetic_atom": 6.4}, {"order": "the ground state's order (spins opposed in none of the Co–Fe4 pairs at 3.83 Å, none of the Co–Fe3 pairs at 3.84 Å, none of the Fe2–Fe4 pairs at 3.88 Å, all of the Fe1–Fe3 pairs at 3.90 Å and none of the Fe3–Fe4 pairs at 5.38 Å)", "energy_meV_per_magnetic_atom": 7.8}]}, "structure": {"cell": {"a": 5.465, "c": 33.493}, "sites": [["Sr", "3a", 0, 0, 0], ["Sr", "3a", 0, 0, 0.2045], ["La", "3a", 0, 0, 0.3975], ["La", "3a", 0, 0, 0.605], ["La", "3a", 0, 0, 0.8021], ["Co", "3a", 0, 0, 0.3016], ["Fe", "3a", 0, 0, 0.1017], ["Fe", "3a", 0, 0, 0.5027], ["Fe", "3a", 0, 0, 0.701], ["Fe", "3a", 0, 0, 0.9036], ["O", "9b", 0.163, 0.837, 0.3348], ["O", "9b", 0.1642, 0.8358, 0.7375], ["O", "9b", 0.1652, 0.8348, 0.5342], ["O", "9b", 0.1713, 0.8287, 0.1357], ["O", "9b", 0.1683, 0.8317, 0.9352]], "relaxed_in": "r²SCAN+U (U = 2.3 eV on Co and 2.5 eV on Fe)", "starting_structure": "a calculated one from the Materials Project"}, "ground_state": {"method": "r²SCAN+U", "program": "dft", "energy_above_hull_meV_per_atom": 23}, "notes_on_the_results": {"notes": ["By their coarse meshes of k-points, the list's energies can be several meV off.", "The magnetic order is undecided, since a last start reached a state below the one that is given, and no other orders were tried there. Spins are parallel out to 3.85 Å, and opposed in all of the Fe1–Fe3 pairs at 3.88 Å and in none of the Fe2–Fe4 pairs at 3.88 Å. The pairs that O bridges at over 140° are Co–O–Fe at 3.83 Å (178°) and 3.85 Å (179°), all parallel; and Fe–O–Fe at 3.88 Å (175 to 179°), 1/3 opposed.", "This is the lowest state, but for one that is told of below, found from 52 collinear starts. The list's distances and energies, per Co or Fe atom, are from rougher runs with fewer k-points, on the structure relaxed from parallel spins. With the two compared states relaxed and with the full k-points, this state lies 11.7 meV per Co or Fe atom below parallel spins. The list leaves out further states, from +10.8 up.", "This order ends lower than in the list, after a relaxation that shifts atoms by up to 0.05 Å.", "Relaxed from bonds that are long and short in turn from ion to ion, which the starting structure's symmetry forbids, the crystal reaches a state with opposed spins that lies 68 meV per Co or Fe atom below the state that is given. That shifts atoms by up to 0.29 Å, and the gain includes any tilts or other moves that come with it. So it would distort, and the values are the undistorted crystal's.", "The electrons with a U may settle in several states, and this is the lowest that a search found in this cell.", "The crystal comes out as a metal with its U, which suits insulators: a U favours moments, and an order of charges or orbitals that would open a gap can be missed."]}}